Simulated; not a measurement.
{"formula": "NdYCu2O4", "space_group": "P-3m1", "property": "relaxed structure and formation energy", "method": {"name": "r²SCAN", "program": "our DFT code", "known_error": "On compounds of trivalent lanthanides with 4f in the core in our tests, it missed measured volumes by 1.5% and five formation enthalpies by 0.1 eV per atom on average. Its competing phases and elements may have used any of our builds. Put on one zero, their energies agreed within 0.13 meV per atom in nine of ten, but about one magnetic run in fifty ended in another state."}, "notes": ["A learned potential took the relaxation's first steps, and DFT finished it. No distortion of lower symmetry was looked for, except any that an order of spins or orbitals brings, so the crystal may be unstable against one.", "The hull is built from a list of measured and predicted phases of these elements, in the same method. Most of those were relaxed by a learned potential and then loosely by DFT, which in a few left the potential's cell as it was.", "A label such as O1 counts that element's sites, in the structure's order.", "The formation energy is relative to double hcp Nd, hcp Y (ferromagnetic in r²SCAN, unlike the real metal; the moments lower that metal by about 40 meV per Y atom), fcc Cu and O₂ molecules.", "Our list of phases has no other structure of this formula, so none was compared.", "Nd is calculated as trivalent, with its 4f electrons held in the core, so their moment and levels are left out. Its PAW file is pslibrary's, regenerated with an added f projector that was set by agreement with VASP.", "Holding 4f in the core leaves false steps in formation energy from one lanthanide to the next. In our tests against measurement, and relative to La₂O₃, the sesquioxides in plain r²SCAN are bound too weakly by 0.4 eV for each Pr, 0.25 for Nd and 0.1 for Sm, and too strongly by up to 0.1 for Tb to Er and 0.2 for Tm. Gd's and Lu's, with 4f in the valence, are 0.15 and 0.2 too weak on that scale. The steps are smaller in alloys. The energy above the hull mostly cancels these steps. r²SCAN binds monovalent Cu in oxides too weakly against divalent Cu and the metal, by about 0.1 eV for each Cu atom in our test against measurement. So it makes Cu₂O unstable against CuO and Cu, though the real one is stable. A frozen 4f shell overstates the lanthanides' contraction. In our r²SCAN tests against measured cells, insulators' volumes were typically 2% too large with Pr or Nd and 1 to 2% too small with Dy to Tm, against 0.5% too large with Y, La or Lu.", "r²SCAN puts Cu's and Ag's filled d levels too high, so such a compound's gap is typically 0.8 to 1.5 eV too narrow, and can close."], "values": {"formation_energy_eV_per_atom": -2.498, "energy_above_hull_meV_per_atom": 45, "band_gap_eV": 2.87, "gap_is_direct": false, "least_direct_gap_eV": 2.92, "density_g_per_cm3": 5.41, "volume_Å3_per_atom": 16.28, "magnetic_order_without_4f_moments": "none", "dimensions_of_bonding": 3, "is_polar": false, "nearest_neighbours_Å": {"Cu–O": 1.8, "Y–O": 2.32, "Nd–O": 2.37}, "neighbours": {"Nd": "6 O at 2.37 Å [NdO₆ octahedron, angles 80 to 100°]", "Y": "6 O at 2.32 Å", "Cu": "2 O at 1.80 Å (180° apart)", "O1": "1 Cu at 1.80 Å and 3 Nd at 2.37 Å", "O2": "1 Cu at 1.80 Å and 3 Y at 2.32 Å"}, "shortest_distances_of_other_pairs_Å": {"Y–Cu": 3.48, "Nd–Cu": 3.58, "Nd–Nd": 3.64, "Y–Y": 3.64, "Cu–Cu": 3.64}, "lowest_mixture_of_other_formulas": [{"formula": "Nd2CuO4", "space_group": "I4/mmm", "share_of_atoms": 0.438, "formation_energy_eV_per_atom": -2.826, "structure_is_from": "the Materials Project"}, {"formula": "Y2O3", "space_group": "Ia-3", "share_of_atoms": 0.312, "formation_energy_eV_per_atom": -3.871, "structure_is_from": "the Materials Project"}, {"formula": "CuO", "space_group": "C2/c", "share_of_atoms": 0.125, "formation_energy_eV_per_atom": -0.771, "structure_is_from": "the Materials Project"}, {"formula": "Cu", "share_of_atoms": 0.125}], "energy_above_that_mixture_meV_per_atom": 45}, "structure": {"cell": {"a": 3.641, "c": 11.344}, "sites": [["Nd", "1a", 0, 0, 0], ["Y", "1b", 0, 0, 0.5], ["Cu", "2d", "1/3", "2/3", 0.2552], ["O", "2d", "1/3", "2/3", 0.0964], ["O", "2d", "1/3", "2/3", 0.4142]], "relaxed_in": "r²SCAN", "before_relaxation": {"source": "a calculated one from the Open Quantum Materials Database", "space_group": "P-3m1", "cell": {"a": 3.603, "c": 11.458}, "sites": [["Nd", "1a", 0, 0, 0], ["Y", "1b", 0, 0, 0.5], ["Cu", "2d", "1/3", "2/3", 0.2548], ["O", "2d", "1/3", "2/3", 0.097], ["O", "2d", "1/3", "2/3", 0.4126]]}}, "notes_on_the_results": {"notes": ["Through its 6 O, Nd shares edges with 6 Nd. Through its 6 O, Y shares edges with 6 Y. That count leaves out Cu.", "No moments survive from a start with parallel spins.", "The band gap is indirect, from Γ to M. The least direct gap lies at M."]}, "run_times": {"relaxation_and_ground_state": ["The learned potential PET-OMat, first guess at the structure, which DFT may not use (8 atoms): 7 s on 4 vCPUs (AMD EPYC).", "Our DFT code, r²SCAN single point, 2 runs (8 atoms): 10 s (400 k-points) and 12 s (98 k-points, spin-polarised) on 4 vCPUs (Intel Xeon).", "Our DFT code, r²SCAN relaxation (8 atoms, 98 k-points, 5 steps): 13 s on 4 vCPUs (Intel Xeon).", "Our DFT code, r²SCAN single point with band energies, 2 runs (8 atoms, 98 k-points): 9 s (bands at 40 k-points) and 11 s (bands at 76 k-points) on 4 vCPUs (Intel Xeon).", "Together these used 4.1 vCPU-minutes."]}}